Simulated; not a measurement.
{"formula": "Sr2CaO3", "space_group": "P-3m1", "property": "point defect", "of": {"defect": "Ca on Sr's site"}, "method": {"name": "DD-RSH-CAM supercell at one k-point, with the atoms held where r²SCAN left them after a search in PBEsol, and corrected for its size", "program": "VASP 6.6.1, with our DFT code for the band gap and the permittivities, and pydefect 0.10.1 for the correction"}, "notes": ["Charges from +2 to −2 were calculated, in a supercell of 54 atoms whose images lie 10.7 Å apart. There, at one mean-value k-point, away from Γ, VASP relaxed 16 defect structures with PBEsol, and then, with r²SCAN, the best at each charge that the defect held. A relaxation stops, often at its first step in the second functional, once it is predicted to gain under 4 meV more in the first or 8 meV in the second, and that gain is counted. One that runs out of steps may have up to 50 meV left. The size correction (after Kumagai and Oba) uses a static permittivity of 16.2 to 16.4 by axis.", "An electron that might trap itself beside it wasn't sought. This Ca has no valence electron left to give once the defect's charge is 0, so at +2 the further holes are on the host's atoms. Only the nearest neighbours are listed, so longer bonds may be left out.", "In our tests on nine oxides of Zn, Cd or main-group metals, DD-RSH-CAM's gap was always wider than the measured one, by 0.7 eV on average. So this gap may be too wide, and levels may lie nearer one edge or both than is given.", "The remaining notes are on the crystal's structure and ground state.", "The gap in r²SCAN is typically 20 to 30% too narrow, by our tests."], "caution": "Some of these results are doubtful; see the notes after them.", "structure": {"cell": {"a": 3.561, "c": 8.746}, "sites": [["Sr", "2d", "1/3", "2/3", 0.327], ["Ca", "1a", 0, 0, 0], ["O", "1b", 0, 0, 0.5], ["O", "2d", "1/3", "2/3", 0.8459]], "relaxed_in": "r²SCAN", "starting_structure": "a calculated one from the Open Quantum Materials Database"}, "values": {"host_band_gap_eV": 6.49, "stable_charges": null, "transition_levels": [{"charges": "+2/+1", "above_valence_band_eV": null, "below_conduction_band_eV": null}, {"charges": "+1/0", "above_valence_band_eV": null, "below_conduction_band_eV": null}]}, "ground_state": {"method": "r²SCAN", "program": "our DFT code", "energy_above_hull_meV_per_atom": 25, "magnetic_order": "none"}, "notes_on_the_results": {"notes": ["VASP then ran DD-RSH-CAM on three of the defect's structures and on the perfect cell, with the atoms held. Those are the states that were stable in r²SCAN or might become so, and the hybrid hasn't tested any other charge. The valence-band top is the perfect cell's highest level, moved by r²SCAN's step from its k-point to the true top, and the gap of 6.5 eV is DD-RSH-CAM's by our DFT code. DD-RSH-CAM's share of exact exchange falls from 100% at short range to 28% at long range, which is the inverse of the crystal's electronic permittivity, and is half way between at 0.3 Å.", "The study in r²SCAN has these doubts. A hole traps itself beside it by 0.34 eV, and in the perfect crystal by 0.35 eV, so the defect hardly binds it, and the energy and levels at a charge of +1 aren't counted. The hybrid ran only on its structures, so a level beside a charge of +1 isn't settled here either.", "As the Fermi level rises through the gap, the defect's charge seems to go from +2 to +1, then 0. (+2/+1) isn't settled, and came out 0.64 eV above the valence-band top and 5.85 eV below the conduction-band bottom. (+1/0) isn't settled, and came out 1.26 eV above the valence-band top and 5.23 eV below the conduction-band bottom. No negative state was found to be stable in the gap.", "Counting from the valence-band top, the study from r²SCAN's energies, in HSE06's gap of 4.9 eV, has (+1/0) at 0.33 eV. That puts (+1/0) 4.54 eV below HSE06's conduction-band bottom. That study's energy at a charge of +1 isn't plain r²SCAN's, whose self-interaction tends to spread a carrier. The trapped hole's energy is taken from its orbital, as calculated in the same structure without that carrier. Not all of that study's levels are settled.", "At a charge of 0, it has 6 O at 2.47 Å, where Sr had 6 O at 2.55 Å. At a charge of +1, with one unpaired electron and 90% of the atoms' spin on one O, it has 6 O at 2.32 to 2.58 Å, where Sr had 6 O at 2.55 Å. At a charge of +2, it has 6 O at 2.28 to 2.63 Å, where Sr had 6 O at 2.55 Å, and lies 0.4 Å off the site, and 2 O atoms have moved 1.0 Å towards the defect's site, and two O have formed a bond of 1.55 Å.", "At a charge of +2, DD-RSH-CAM leaves a force of 1.1 eV/Å, net of any in the perfect cell, on an atom, so that state might gain up to some tenths of an eV by relaxing. With self-interaction taken out, the study in r²SCAN traps a hole 0.33 eV from the valence-band top, at a charge of +1. Methods can differ by half an eV or more on such a carrier, even on one structure."], "on_the_method": {"known_error": "This sort of defect wasn't checked systematically, but donors' levels deeper than 0.1 eV were 0.4 eV from measured ones on average, and anion vacancies' 0.2 eV."}}, "run_times": {"this_property": ["Our DFT code, r²SCAN DFPT permittivity and Born charges with their ground state (6 atoms, 144 k-points, further k-points of its own for the field's response): 14 s on 4 vCPUs (AMD EPYC).", "Our DFT code, RPA@r²SCAN dielectric matrix at one q-point with its ground state (6 atoms, 9 k-points, 862 empty bands, 150 eV screening cutoff): 11 s on 4 vCPUs (Intel Xeon).", "Our DFT code, DD-RSH-CAM single point (6 atoms, 81 k-points): 13 s on 16 vCPUs (AMD EPYC).", "Our DFT code, DD-RSH-CAM's screened stand-in single point with band energies (6 atoms, 81 k-points, bands at 1 k-point): 17 s on 16 vCPUs (AMD EPYC).", "Our DFT code, r²SCAN single point (6 atoms, 144 k-points): 5 s on 4 vCPUs (AMD EPYC).", "Our DFT code, HSE06 single point with band energies (6 atoms, 81 k-points, bands at 1 k-point): 13 s on 16 vCPUs (AMD EPYC).", "Our DFT code, r²SCAN single point with band energies (6 atoms, 243 k-points, bands at 4 k-points): 5 s on 4 vCPUs (AMD EPYC).", "Our DFT code, r²SCAN DFPT Γ-point phonons, permittivity and Born charges with their ground state (6 atoms, 144 k-points, further k-points of its own for the field's response): 26 s on 4 vCPUs (AMD EPYC).", "pydefect, finite-size charge corrections, 17 runs: 2 to 3 s each on 4 vCPUs, summing to 35 s.", "Its runs, timed or not, include those on the perfect crystal, and the semilocal search for the defect's structures."]}}